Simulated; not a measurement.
{"formula": "ZrP2Se6", "space_group": "R3", "property": "surface energy and band edges", "of": {"face": "(0 0 0 1)", "terminations": ["3 Se, with P at 0.62 Å beneath it as cut", "3 Se, with P at 0.64 Å beneath it as cut"]}, "method": {"name": "r²SCAN+rVV10 on a slab, with HSE06 for the band edges that are marked so", "program": "dft", "known_error": "In our tests on ten faces, ionisation energies were on average 0.4 eV off in HSE06 and 0.8 in r²SCAN, and up to 1.1 and 1.7 too low (MgO), and seven faces' affinities 0.3 and 0.4 eV off on average, and up to 0.9 and 1.2; the surface energy is untested."}, "notes": ["Layers, chains or molecules can stay where the learned potential left them, with forces under the limit, so the outer atoms' moves are unsure.", "The cut breaks no bond between nearest neighbours.", "The slab's two sides differ, so its energy and stress are their means, and any pair of numbers is in the order of the terminations.", "The slab is bare and stoichiometric. A learned potential (PET-OMat) chose its cut and starting positions, from which r²SCAN+rVV10 relaxed it, with its middle held. A reconstruction may have been missed.", "The remaining notes are on the crystal's structure and ground state.", "The gap in r²SCAN+rVV10 is typically 20 to 30% too narrow, by our tests."], "structure": {"cell": {"a": 6.484, "c": 20.136}, "sites": [["Zr", "3a", 0, 0, 0], ["P", "3a", 0, 0, 0.2771], ["P", "3a", 0, 0, 0.387], ["Se", "9b", 0.0028, 0.3598, 0.752], ["Se", "9b", 0.0066, 0.6397, 0.5794]], "relaxed_in": "r²SCAN+rVV10", "starting_structure": "a calculated one from the Alexandria database", "slab": {"atoms": 27, "thickness_A": 20.1, "surface_cell": {"a": 6.48, "b": 6.48, "gamma": 120.0}}}, "values": {"mean_surface_energy_J_per_m2": 0.13, "cleavage_energy_meV_per_A2": 16.1, "ionisation_energy_eV": [6.3, 6.24], "electron_affinity_eV": [4.53, 4.48], "ionisation_energy_hse06_eV": [6.58, 6.53], "electron_affinity_hse06_eV": [4.32, 4.26], "mean_tensile_surface_stress_averaged_over_directions_N_per_m": -0.1, "outer_atoms_move_out_from_slab_middle_A": [{"Se": 0.02}, {"Se": 0.03}]}, "ground_state": {"method": "r²SCAN+rVV10", "program": "dft", "energy_above_hull_meV_per_atom": 0, "magnetic_order": "none"}, "run_times": {"this_property": ["The learned potential PET-OMat, first guess at the structure, which DFT may not use (9 atoms): 7 s on 4 vCPUs (Intel Xeon).", "The learned potential PET-OMat, screening and relaxations of candidate slabs (at most 128 atoms, 13 faces): 4.9 min on 16 vCPUs (Intel Xeon).", "r²SCAN+rVV10 single point, 2 runs (27 atoms, 16 k-points, cell with vacuum): 10 to 14 s each on 16 vCPUs (Intel Xeon).", "r²SCAN+rVV10 single point, 3 runs: from 13 s (18 atoms, 4 k-points, cell with vacuum) to 24 s (18 atoms, 16 k-points, cell with vacuum) on 4 vCPUs (Intel Xeon), summing to 53 s.", "r²SCAN+rVV10 relaxation in a fixed cell, 2 runs (9 k-points, cell with vacuum): 12 s (18 atoms, 4 steps) and 22 s (27 atoms, 5 steps) on 16 vCPUs (Intel Xeon).", "r²SCAN+rVV10 single point with band energies (27 atoms, 16 k-points, bands at 8 k-points, cell with vacuum): 24 s on 16 vCPUs (Intel Xeon).", "r²SCAN+rVV10 single point with band energies, 2 runs (9 atoms, bands at 1 k-point): 13 s (32 k-points) and 14 s (50 k-points) on 4 vCPUs (Intel Xeon).", "HSE06 single point with band energies (9 atoms, 50 k-points, bands at 3 k-points): 30 s on 16 vCPUs (AMD EPYC).", "HSE06 single point (18 atoms, 4 k-points, cell with vacuum): 29 s on 16 vCPUs (Intel Xeon).", "Together these used 2.0 vCPU-hours."]}}